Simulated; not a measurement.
{"formula": "HgCr2Se4", "space_group": "Fd-3m", "property": "sound speeds, the Debye temperature, and rough estimates of the thermal conductivity", "method": {"name": "Christoffel's equation for sound, starting from the crystal as relaxed in revPBE+D3", "program": "dft", "run_in": "revPBE+D3", "by_quantity": ["Debye temperature, longitudinal speed of sound, transverse speed of sound: revPBE+D3, from the elastic constants"], "in_general": "The elastic constants, from strained cells in the ground state's own method, give the speeds and the Debye temperature. Cahill's model gives the conductivity of a glass, and Slack's formula a rough one for the crystal, with no scattering calculated and the anharmonicity guessed from Poisson's ratio. In our test on 51 measured crystals, with r²SCAN's elastic constants, Slack's was typically off by a factor of 2.6, either way. The ground state's own program gives the stresses. Our own scripts fit the elastic constants to them, and apply the published formulas.", "caveats": ["The ground state's runs didn't search the filling of the open d or f shell, so a state of lower energy, perhaps with a gap, may have been missed."]}, "caution": "Some of these results are doubtful; see the notes after them.", "structure": {"origin_choice": 2, "cell": {"a": 10.661}, "sites": [["Hg", "8a", 0.125, 0.125, 0.125], ["Cr", "16d", 0.5, 0.5, 0.5], ["Se", "32e", 0.2654, 0.2654, 0.2654]], "relaxed_in": "revPBE+D3", "starting_structure": "a calculated one from the Materials Project"}, "values": {"longitudinal_sound_speed_of_a_polycrystal_in_km/s": 3.94, "shear_sound_speed_of_a_polycrystal_in_km/s": 1.78, "Debye_mean_of_the_sound_speeds_in_km/s": 1.98, "highest_sound_speed_in_any_direction_in_km/s": 4.18, "lowest_sound_speed_in_any_direction_in_km/s": 1.34, "acoustic_impedance_of_a_polycrystal_in_MRayl": 26.8, "Debye_temperature_from_the_elastic_constants_in_K": 212, "least_lattice_thermal_conductivity_at_300_K_by_Cahill's_model_in_W/(m_K)": 0.51, "lattice_thermal_conductivity_at_300_K_by_Slack's_formula_in_W/(m_K)": null}, "notes_on_the_results": {"notes": ["Sound, from the elastic constants by the DFT code's revPBE+D3: in a polycrystal 3.94 km/s lengthwise and 1.78 in shear, from a bulk modulus of 76.8 GPa, a shear modulus of 21.5 GPa and a density of 6.80 g/cm³. Its acoustic impedance is 26.8 MRayl.", "The three waves' speeds in km/s are 3.70, 2.15 and 2.15 along a. Over all directions they range from 1.34 to 4.18.", "Debye temperature: 212 K, from a mean speed of 1.98 km/s, which is over the single crystal's directions and weights the slowest waves most.", "Cahill's model gives 0.51 W/(m K) at 300 K for the conductivity that its lattice would have as a glass, which is roughly the least that it could have.", "In revPBE+D3 it is a metal, whose electrons carry and scatter heat, so Slack's estimate is left out."], "on_the_method": {"caveats": ["D3's coefficients change steeply with this crystal's size, which may have given it a false cell, energy, modulus or magnetic order."]}}, "run_times": {"this_calculation": ["revPBE+D3 relaxation in a fixed cell for the elastic constants, 3 runs (14 atoms, 9×9×9 k-mesh, spin-polarised): from 19 s (2 steps) to 4.5 min (4 steps) on 16 vCPUs, summing to 7.1 min."]}}